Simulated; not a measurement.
{"formula": "C3H10CdCl3N", "space_group": "Pnma", "property": "band gap", "method": {"name": "HSE06, without phonons or spin–orbit coupling, but for the values that name the coupling", "program": "dft"}, "structure": {"cell": {"a": 14.145, "b": 6.646, "c": 8.806}, "sites": [["N", "4c", 0.1964, 0.25, 0.4792], ["H", "4c", 0.1643, 0.25, 0.2463], ["H", "4c", 0.2572, 0.25, 0.5451], ["H", "8d", 0.0808, 0.0583, 0.4423], ["H", "8d", 0.1204, 0.0734, 0.6352], ["H", "8d", 0.1875, 0.5644, 0.4974], ["H", "8d", 0.2307, 0.6158, 0.7982], ["Cd", "4a", 0, 0, 0], ["C", "4c", 0.227, 0.25, 0.3177], ["C", "8d", 0.142, 0.0651, 0.5169], ["Cl", "4c", 0.1385, 0.25, 0.9221], ["Cl", "4c", 0.3912, 0.25, 0.6617], ["Cl", "4c", 0.472, 0.25, 0.2762]], "relaxed_in": "r²SCAN+rVV10", "starting_structure": "a calculated one from the Materials Project"}, "values": {"band_gap_eV": 5.77, "gap_type": "direct", "valence_top_at": "Γ", "conduction_bottom_at": "Γ", "least_direct_gap_eV": 5.77, "band_gap_with_spin_orbit_eV": 5.76}, "ground_state": {"method": "r²SCAN+rVV10", "program": "dft", "energy_above_hull_meV_per_atom": 73, "band_gap_eV": 4.94, "magnetic_order": "none"}, "notes_on_the_results": {"notes": ["The gap with spin–orbit coupling is HSE06's, less the 0.01 eV that the coupling takes from the gap in r²SCAN on this structure."], "on_the_method": {"known_error": "In our tests on ten ionic halides to which it gave 4 to 6 eV, HSE06 was 1.1 to 2.6 eV narrower than the measured band gap."}}, "run_times": {"this_property": ["HSE06 single point with band energies (72 atoms, 8 k-points, bands at 4 k-points): 64 s on 32 vCPUs (Intel Xeon).", "r²SCAN single point, 2 runs (72 atoms): 9 s (12 k-points) and 16 s (48 k-points) on 16 vCPUs (AMD EPYC).", "r²SCAN single point with band energies, 2 runs (72 atoms, 12 k-points): 21 s (bands at 7 k-points) and 51 s (bands at 80 k-points) on 16 vCPUs.", "r²SCAN+SOC single point with band energies (72 atoms, 12 k-points, with a search for the band edges over many further k-points): 33 s on 16 vCPUs (AMD EPYC).", "Together these used 69 vCPU-minutes.", "Of these, the runs added for a study of the band edges with spin–orbit coupling (methods run: r²SCAN, r²SCAN+SOC) used 35 vCPU-minutes.", "A calculation may also rest on runs that weren't added for it."]}}